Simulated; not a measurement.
{"material": "amorphous CaO on monolayer WSe₂", "family": "amorphous insulators on monolayer channels", "design": {"channel": "WSe2", "host": "Ca", "guest": null, "share": 0.5, "nitrogen": 0}, "what": "one periodic stack of partly crystallised CaO and monolayer WSe₂, with two interfaces", "formula": "Ca66W12H8O70Se24", "method": "A stack is periodic, with one perfect trigonal prismatic sheet of 12 formula units between the two faces of a film of the insulator. The film was melted and quenched alone by the learned potential PET-MAD, with every mass set to 25 u, and four hydrogens on each face, which extra anions balance (two H₂O in an oxide). Restraints kept it within 21 Å, the anions apart, and each hydrogen on an anion near its face. That potential, with D3's dispersion, laid the sheet on the film and set the stack's height. Then r²SCAN+rVV10 relaxed its atoms for up to about eight steps at Γ, and r²SCAN at one other k-point lined up the sheet and the film's middle by the potentials at their atoms. The insulator's edges are medians over 6 cells of the glass alone, which PET-MAD quenched and r²SCAN relaxed. They are from PBE0 with 1/ε∞ of exact exchange, in one snapshot of PET-MAD's zero-point and 300 K vibrations. The sheet is cut from the 2H crystal, as r²SCAN+rVV10 relaxes that. Its edges are the free sheet's in HSE06, each moved as spin–orbit coupling moves r²SCAN's. The code is our DFT code, but for the crystal, the spin–orbit shifts and the glass's ε∞, which are VASP's.", "check_against_measurements": {"summary": "This method failed its check, against 20 barriers for holes by photoemission on MoS₂ and WS₂ of one or more layers. A change of insulator was 1.31 eV off (root mean square), where 0.5 was allowed and predicting no change gives 1.28. The values were 1.0 eV off, and the worst, one each of TiO₂ and ZnO, 2.5 eV. Three changes of channel on silica were 0.95 eV off, against 0.57. Six conduction edges by internal photoemission were from 0.4 eV too low to 1.4 eV too high. These figures are from before hydrogen was tethered to the anions in the melt. The channel's gap, which the barrier for electrons subtracts, is unchecked, as are the density, the permittivity and the bonds.", "properties": {}}, "caveats": ["The barriers rest on the dipoles of the film's faces, which the potential and the assumed amount of hydrogen set, and the standard errors leave that out. The potential feels no long-range field, and nothing keeps a film unpolarised. So a stack's barriers are for the film's middle, between faces whose own can differ by 2 eV. An insulator that is grown on a sheet may meet it quite differently, and its screening of the sheet's gap isn't included.", "A stack has a gap if r²SCAN gives it over 0.3 eV at its one k-point. The others are averaged in, and the mean is unsound if they are the majority.", "By our own rule, a cell is partly crystallised if its cations' strongest Bragg peak is over half a perfect crystal's. Glassy ones have 0.15 to 0.4 of it, and some lie between.", "The hybrid's gaps of these glasses can miss those of real films by about 2 eV either way. Silica's is 9.9 eV against a measured 8.9 (Afanas'ev and Stesmans, 2000).", "The quick quench leaves defects in some films, such as molecules of water, or silicon with under four anions."], "caution": "Some of these results are doubtful; see the notes after them.", "this_stack": {"electron_barrier_ev": 2.226, "hole_barrier_ev": 0.779, "r2scan_gap_at_one_k_point_ev": 1.013}, "mean_of_all_stacks": {"electron_barrier_ev": 2.471, "hole_barrier_ev": 0.534, "percent_with_a_gap": 81.25}, "partly_crystallised": true, "strongest_bragg_peak_of_the_cations": 0.703, "closest_pair_across_without_hydrogen": {"atoms": "Se–O", "angstrom": 2.7}, "hydrogens_on_no_anion": 0, "oxygens_with_two_or_more_hydrogens": 0, "quench_ps": 15.3, "structure_from_learned_potential": {"lattice_angstrom": [[11.424, 0.0, 0.0], [-5.712, 9.894, 0.0], [0.0, 0.0, 26.189]], "sites_fractional": [["W", 0.165, 0.6862, 0.0615], ["Se", 0.8327, 0.3521, 0.9964], ["Se", 0.8321, 0.3511, 0.1211], ["W", 0.3313, 0.0186, 0.0602], ["Se", 0.0008, 0.6866, 0.9966], ["Se", 0.9979, 0.6858, 0.1241], ["W", 0.1661, 0.1858, 0.0604], ["Se", 0.8297, 0.8498, 0.997], ["Se", 0.8341, 0.8531, 0.1246], ["W", 0.3298, 0.5164, 0.0627], ["Se", 0.999, 0.1838, 0.9964], ["Se", 0.9986, 0.1849, 0.1235], ["W", 0.4992, 0.8547, 0.0627], ["Se", 0.1673, 0.5199, 0.998], ["Se", 0.1615, 0.5174, 0.1249], ["W", 0.4971, 0.3525, 0.0604], ["Se", 0.1659, 0.0193, 0.9964], ["Se", 0.1646, 0.018, 0.1237], ["W", 0.6668, 0.6857, 0.0621], ["Se", 0.3321, 0.3542, 0.9972], ["Se", 0.3312, 0.3502, 0.1252], ["W", 0.8318, 0.018, 0.0602], ["Se", 0.4976, 0.6862, 0.0021], ["Se", 0.4984, 0.6852, 0.1259], ["W", 0.6637, 0.183, 0.0588], ["Se", 0.3331, 0.8514, 0.9981], ["Se", 0.3308, 0.8536, 0.1252], ["W", 0.8342, 0.5211, 0.0601], ["Se", 0.497, 0.1853, 0.9962], ["Se", 0.4986, 0.1864, 0.1218], ["W", 0.999, 0.8526, 0.0598], ["Se", 0.666, 0.5189, 0.9984], ["Se", 0.6666, 0.5174, 0.1242], ["W", 1.0, 0.3509, 0.0598], ["Se", 0.6635, 0.0152, 0.9966], ["Se", 0.6683, 0.0221, 0.1241], ["Ca", 0.6028, 0.2473, 0.4267], ["O", 0.6546, 0.2554, 0.6334], ["Ca", 0.8807, 0.6629, 0.2456], ["O", 0.814, 0.9186, 0.4239], ["Ca", 0.8809, 0.8634, 0.5035], ["Ca", 0.087, 0.7637, 0.8204], ["Ca", 0.3115, 0.7123, 0.4788], ["O", 0.4241, 0.1424, 0.7125], ["Ca", 0.7399, 0.6416, 0.6012], ["Ca", 0.4618, 0.4436, 0.3943], ["Ca", 0.162, 0.9786, 0.5758], ["O", 0.386, 0.0778, 0.4444], ["Ca", 0.7433, 0.9927, 0.3359], ["Ca", 0.8989, 0.9888, 0.6318], ["O", 0.1034, 0.9518, 0.3782], ["Ca", 0.8906, 0.7942, 0.3699], ["O", 0.7003, 0.6837, 0.7868], ["O", 0.8262, 0.9942, 0.8067], ["Ca", 0.4636, 0.9543, 0.3907], ["Ca", 0.392, 0.6685, 0.8975], ["Ca", 0.1862, 0.0708, 0.7062], ["Ca", 0.5176, 0.5, 0.8339], ["O", 0.7488, 0.8011, 0.6712], ["Ca", 0.3221, 0.6442, 0.3515], ["Ca", 0.028, 0.5953, 0.4064], ["Ca", 0.5985, 0.8798, 0.6789], ["Ca", 0.5756, 0.3661, 0.6798], ["O", 0.9806, 0.8892, 0.8652], ["O", 0.3989, 0.51, 0.3233], ["O", 0.6362, 0.3988, 0.8451], ["O", 0.3914, 0.5795, 0.4433], ["Ca", 0.2056, 0.5844, 0.6984], ["O", 0.5238, 0.9471, 0.6065], ["Ca", 0.4543, 0.0202, 0.5151], ["Ca", 0.8766, 0.8792, 0.7524], ["Ca", 0.1133, 0.502, 0.8183], ["Ca", 0.5874, 0.8241, 0.5507], ["O", 0.6862, 0.1114, 0.3923], ["O", 0.653, 0.8755, 0.2522], ["Ca", 0.5983, 0.333, 0.554], ["Ca", 0.5928, 0.6354, 0.2928], ["Ca", 0.1726, 0.4081, 0.4441], ["O", 0.5669, 0.1258, 0.2314], ["O", 0.9456, 0.3121, 0.5759], ["O", 0.4296, 0.6719, 0.7002], ["O", 0.3788, 0.1628, 0.5661], ["O", 0.2214, 0.7107, 0.7671], ["Ca", 0.8796, 0.3657, 0.4989], ["Ca", 0.7353, 0.8111, 0.8597], ["O", 0.5364, 0.8227, 0.35], ["Ca", 0.7397, 0.5618, 0.4643], ["O", 0.8117, 0.5031, 0.5536], ["O", 0.9546, 0.728, 0.4617], ["O", 0.9551, 0.8057, 0.5898], ["Ca", 0.4532, 0.526, 0.5198], ["O", 0.5283, 0.3889, 0.4792], ["O", 0.0966, 0.0389, 0.4992], ["Ca", 0.6478, 0.1518, 0.7111], ["O", 0.9459, 0.5346, 0.2105], ["O", 0.3344, 0.5341, 0.8271], ["Ca", 0.307, 0.128, 0.3646], ["O", 0.0956, 0.5423, 0.4925], ["Ca", 0.8738, 0.4329, 0.6274], ["O", 0.8602, 0.8486, 0.2814], ["O", 0.5759, 0.6279, 0.9039], ["O", 0.2444, 0.2698, 0.4086], ["O", 0.0949, 0.6033, 0.6262], ["O", 0.0905, 0.3206, 0.2456], ["O", 0.6663, 0.1911, 0.5136], ["Ca", 0.7407, 0.1359, 0.5922], ["O", 0.0682, 0.8611, 0.7421], ["Ca", 0.464, 0.2318, 0.2763], ["O", 0.8151, 0.4274, 0.4238], ["O", 0.2388, 0.349, 0.5345], ["Ca", 0.1974, 0.3312, 0.3229], ["Ca", 0.0336, 0.1201, 0.8441], ["Ca", 0.7716, 0.527, 0.7762], ["O", 0.2446, 0.7736, 0.4041], ["Ca", 0.8103, 0.3585, 0.8574], ["O", 0.9412, 0.5524, 0.8206], ["Ca", 0.0586, 0.5086, 0.2736], ["Ca", 0.9335, 0.2064, 0.7522], ["Ca", 0.0218, 0.1782, 0.5352], ["O", 0.9665, 0.1414, 0.3355], ["O", 0.2367, 0.9036, 0.6509], ["O", 0.6995, 0.2365, 0.7856], ["Ca", 0.5971, 0.753, 0.4219], ["O", 0.1247, 0.1159, 0.6302], ["Ca", 0.0285, 0.0918, 0.4113], ["O", 0.3707, 0.6546, 0.5584], ["Ca", 0.5844, 0.6129, 0.7097], ["O", 0.5292, 0.8865, 0.4772], ["Ca", 0.4899, 0.2356, 0.7972], ["Ca", 0.4379, 0.08, 0.6311], ["O", 0.391, 0.0118, 0.3197], ["O", 0.0853, 0.1367, 0.7592], ["Ca", 0.4564, 0.899, 0.2676], ["O", 0.7937, 0.5433, 0.684], ["Ca", 0.7591, 0.3486, 0.2301], ["O", 0.2015, 0.6903, 0.8806], ["O", 0.8416, 0.3583, 0.3033], ["Ca", 0.3106, 0.9086, 0.7314], ["O", 0.527, 0.4567, 0.6144], ["O", 0.2411, 0.8471, 0.5315], ["O", 0.4842, 0.408, 0.7495], ["Ca", 0.3083, 0.3013, 0.6058], ["Ca", 0.0129, 0.739, 0.6684], ["Ca", 0.155, 0.4829, 0.5668], ["O", 0.6775, 0.6211, 0.3827], ["O", 0.6711, 0.6905, 0.5208], ["Ca", 0.6625, 0.034, 0.82], ["Ca", 0.0185, 0.6737, 0.5371], ["Ca", 0.7446, 0.4661, 0.3408], ["O", 0.1121, 0.463, 0.3683], ["O", 0.1121, 0.4037, 0.7385], ["O", 0.8113, 0.9967, 0.5533], ["O", 0.9645, 0.2805, 0.8413], ["Ca", 0.8945, 0.2863, 0.3708], ["O", 0.6706, 0.4899, 0.2614], ["Ca", 0.7451, 0.0579, 0.4652], ["Ca", 0.4274, 0.736, 0.7841], ["Ca", 0.1681, 0.9, 0.4507], ["O", 0.2462, 0.1748, 0.2865], ["Ca", 0.3025, 0.7789, 0.6026], ["O", 0.5259, 0.305, 0.3579], ["O", 0.302, 0.2362, 0.8399], ["O", 0.9619, 0.2315, 0.4599], ["O", 0.2568, 0.7148, 0.2824], ["O", 0.9594, 0.6624, 0.3279], ["Ca", 0.3117, 0.2132, 0.4845], ["Ca", 0.1798, 0.8331, 0.3247], ["O", 0.5486, 0.8379, 0.8563], ["Ca", 0.0362, 0.0887, 0.2645], ["Ca", 0.2629, 0.3548, 0.7712], ["O", 0.5245, 0.9493, 0.7469], ["O", 0.7953, 0.0933, 0.6772], ["H", 0.1521, 0.3535, 0.2172], ["H", 0.6784, 0.9041, 0.2173], ["H", 0.5508, 0.109, 0.1955], ["H", 0.7892, 0.8613, 0.2652], ["H", 0.0006, 0.8776, 0.8999], ["H", 0.1499, 0.6748, 0.9114], ["H", 0.3233, 0.2463, 0.8758], ["H", 0.6027, 0.5805, 0.9271]]}, "structure_after_r2scan": {"lattice_angstrom": [[11.424, 0.0, 0.0], [-5.712, 9.894, 0.0], [0.0, 0.0, 26.189]], "sites_fractional": [["W", 0.1792, 0.7106, 0.0631], ["Se", 0.8485, 0.3781, 0.9969], ["Se", 0.848, 0.3772, 0.1237], ["W", 0.3461, 0.0438, 0.0614], ["Se", 0.0153, 0.7103, 0.9976], ["Se", 0.0118, 0.7084, 0.1271], ["W", 0.1802, 0.2103, 0.0613], ["Se", 0.8452, 0.8753, 0.9975], ["Se", 0.8493, 0.8786, 0.1253], ["W", 0.3453, 0.5432, 0.0634], ["Se", 0.0143, 0.2101, 0.9969], ["Se", 0.013, 0.2089, 0.125], ["W", 0.5128, 0.8785, 0.0633], ["Se", 0.181, 0.5448, 0.999], ["Se", 0.1767, 0.5423, 0.1271], ["W", 0.5139, 0.3786, 0.0613], ["Se", 0.1806, 0.0441, 0.9972], ["Se", 0.179, 0.0428, 0.1252], ["W", 0.6812, 0.7104, 0.0627], ["Se", 0.3471, 0.3793, 0.998], ["Se", 0.3464, 0.3757, 0.1261], ["W", 0.8473, 0.0439, 0.0606], ["Se", 0.5136, 0.7125, 0.0015], ["Se", 0.5135, 0.7104, 0.127], ["W", 0.68, 0.2103, 0.0598], ["Se", 0.3467, 0.8763, 0.9987], ["Se", 0.3458, 0.8786, 0.1268], ["W", 0.8493, 0.5451, 0.0617], ["Se", 0.512, 0.211, 0.997], ["Se", 0.514, 0.2126, 0.1238], ["W", 0.0142, 0.8767, 0.0607], ["Se", 0.6828, 0.545, 0.9991], ["Se", 0.6817, 0.5433, 0.126], ["W", 0.0141, 0.3761, 0.0614], ["Se", 0.6782, 0.0415, 0.9972], ["Se", 0.6835, 0.0468, 0.1247], ["Ca", 0.5993, 0.2413, 0.4262], ["O", 0.6499, 0.2482, 0.6335], ["Ca", 0.8849, 0.6657, 0.2484], ["O", 0.8097, 0.9137, 0.422], ["Ca", 0.8761, 0.8578, 0.503], ["Ca", 0.0801, 0.7562, 0.8203], ["Ca", 0.3072, 0.7064, 0.4786], ["O", 0.4196, 0.1352, 0.7133], ["Ca", 0.734, 0.6348, 0.5997], ["Ca", 0.4585, 0.4375, 0.3937], ["Ca", 0.1568, 0.9719, 0.5751], ["O", 0.3823, 0.0719, 0.4435], ["Ca", 0.744, 0.9818, 0.3385], ["Ca", 0.8931, 0.98, 0.6307], ["O", 0.101, 0.9474, 0.3781], ["Ca", 0.8891, 0.7866, 0.3722], ["O", 0.6949, 0.6767, 0.7867], ["O", 0.8217, 0.9856, 0.8065], ["Ca", 0.461, 0.9482, 0.3907], ["Ca", 0.3873, 0.6604, 0.8972], ["Ca", 0.1804, 0.062, 0.7053], ["Ca", 0.5146, 0.4953, 0.8329], ["O", 0.7417, 0.7918, 0.67], ["Ca", 0.3184, 0.6374, 0.3518], ["Ca", 0.0251, 0.5889, 0.4062], ["Ca", 0.5922, 0.8708, 0.6783], ["Ca", 0.5722, 0.3586, 0.6798], ["O", 0.9756, 0.8828, 0.8666], ["O", 0.3957, 0.5048, 0.323], ["O", 0.6303, 0.3917, 0.8466], ["O", 0.3859, 0.5735, 0.4422], ["Ca", 0.1984, 0.5778, 0.699], ["O", 0.519, 0.9404, 0.6069], ["Ca", 0.4498, 0.0141, 0.5146], ["Ca", 0.8682, 0.8703, 0.7506], ["Ca", 0.1078, 0.4945, 0.819], ["Ca", 0.5824, 0.8189, 0.5503], ["O", 0.6835, 0.1055, 0.3911], ["O", 0.6498, 0.8666, 0.2507], ["Ca", 0.5939, 0.3256, 0.5537], ["Ca", 0.591, 0.634, 0.2942], ["Ca", 0.1677, 0.4018, 0.4432], ["O", 0.5678, 0.1213, 0.2301], ["O", 0.9408, 0.3062, 0.5761], ["O", 0.4228, 0.662, 0.7012], ["O", 0.3743, 0.1553, 0.5656], ["O", 0.216, 0.7041, 0.768], ["Ca", 0.8756, 0.359, 0.4984], ["Ca", 0.732, 0.8033, 0.859], ["O", 0.5323, 0.8158, 0.3487], ["Ca", 0.7353, 0.5546, 0.4645], ["O", 0.8067, 0.497, 0.5531], ["O", 0.9497, 0.7228, 0.4604], ["O", 0.9495, 0.7993, 0.5893], ["Ca", 0.4476, 0.5201, 0.5188], ["O", 0.5237, 0.3826, 0.4789], ["O", 0.0919, 0.0328, 0.4986], ["Ca", 0.6422, 0.1429, 0.7108], ["O", 0.9465, 0.537, 0.207], ["O", 0.3299, 0.5278, 0.8279], ["Ca", 0.3029, 0.1232, 0.3652], ["O", 0.0909, 0.5361, 0.4919], ["Ca", 0.869, 0.4272, 0.6266], ["O", 0.8595, 0.8462, 0.2823], ["O", 0.5704, 0.619, 0.9058], ["O", 0.2411, 0.2644, 0.4078], ["O", 0.09, 0.5969, 0.6262], ["O", 0.0909, 0.3177, 0.2442], ["O", 0.6622, 0.1849, 0.5133], ["Ca", 0.736, 0.1291, 0.592], ["O", 0.06, 0.8523, 0.7423], ["Ca", 0.4559, 0.211, 0.2771], ["O", 0.811, 0.4211, 0.4226], ["O", 0.2347, 0.3427, 0.5339], ["Ca", 0.1954, 0.3258, 0.3225], ["Ca", 0.0301, 0.1117, 0.8427], ["Ca", 0.7656, 0.5186, 0.7757], ["O", 0.2416, 0.7678, 0.4034], ["Ca", 0.8039, 0.349, 0.8562], ["O", 0.9354, 0.5443, 0.8211], ["Ca", 0.0578, 0.5049, 0.273], ["Ca", 0.9292, 0.1994, 0.7514], ["Ca", 0.0174, 0.1725, 0.5351], ["O", 0.9646, 0.139, 0.3354], ["O", 0.2314, 0.8977, 0.6513], ["O", 0.6955, 0.2311, 0.785], ["Ca", 0.5928, 0.7463, 0.4225], ["O", 0.1194, 0.1089, 0.6298], ["Ca", 0.0253, 0.0873, 0.4114], ["O", 0.3661, 0.649, 0.558], ["Ca", 0.5784, 0.6027, 0.7075], ["O", 0.5251, 0.8806, 0.4761], ["Ca", 0.4843, 0.229, 0.7973], ["Ca", 0.4328, 0.073, 0.6312], ["O", 0.3884, 0.0061, 0.319], ["O", 0.0829, 0.1319, 0.7587], ["Ca", 0.4581, 0.8913, 0.2696], ["O", 0.7883, 0.537, 0.6842], ["Ca", 0.7533, 0.3515, 0.2301], ["O", 0.2, 0.6883, 0.8818], ["O", 0.8407, 0.3595, 0.3009], ["Ca", 0.3054, 0.902, 0.7317], ["O", 0.5218, 0.4498, 0.6155], ["O", 0.236, 0.8407, 0.5313], ["O", 0.4828, 0.4018, 0.7506], ["Ca", 0.3046, 0.2925, 0.6047], ["Ca", 0.0073, 0.7323, 0.6675], ["Ca", 0.1507, 0.4766, 0.5664], ["O", 0.6735, 0.615, 0.3823], ["O", 0.6657, 0.6849, 0.5196], ["Ca", 0.6574, 0.025, 0.8187], ["Ca", 0.0138, 0.6674, 0.5362], ["Ca", 0.7403, 0.4621, 0.3408], ["O", 0.1077, 0.4571, 0.3664], ["O", 0.1069, 0.3985, 0.7406], ["O", 0.8065, 0.9906, 0.5527], ["O", 0.9593, 0.2718, 0.8419], ["Ca", 0.8895, 0.2811, 0.3687], ["O", 0.6763, 0.4953, 0.2601], ["Ca", 0.7413, 0.053, 0.4647], ["Ca", 0.422, 0.7284, 0.7837], ["Ca", 0.1647, 0.8941, 0.4506], ["O", 0.2427, 0.1671, 0.2857], ["Ca", 0.2971, 0.7727, 0.6022], ["O", 0.5228, 0.2989, 0.3567], ["O", 0.2959, 0.2291, 0.8398], ["O", 0.9578, 0.2256, 0.4596], ["O", 0.255, 0.7099, 0.2816], ["O", 0.9585, 0.6575, 0.3279], ["Ca", 0.3076, 0.2072, 0.4841], ["Ca", 0.1784, 0.8281, 0.3251], ["O", 0.5446, 0.8302, 0.8569], ["Ca", 0.0321, 0.0825, 0.266], ["Ca", 0.2591, 0.349, 0.7706], ["O", 0.5192, 0.9405, 0.747], ["O", 0.7895, 0.0828, 0.6779], ["H", 0.1636, 0.3541, 0.2197], ["H", 0.6785, 0.898, 0.2164], ["H", 0.5693, 0.0977, 0.1949], ["H", 0.7882, 0.8561, 0.2647], ["H", 0.9978, 0.8697, 0.9009], ["H", 0.1446, 0.6717, 0.9117], ["H", 0.319, 0.2421, 0.8756], ["H", 0.6004, 0.5629, 0.922]]}, "definitions": "The barrier for holes is the channel's valence edge less the insulator's, and that for electrons is the insulator's conduction edge less the channel's. By our own rule, the glass's valence edge passes over one filled level for every 20 anions, which in oxides usually puts it 0.2 to 0.7 eV under the highest, and with nitrogen can put it further. Its conduction edge passes over up to as many empty levels that are spread over fewer than ten atoms.", "notes_on_the_results": {"caveats": ["Half or more of this design's stacks partly crystallised, so its mean barriers aren't those of a wholly amorphous insulator."]}, "run_times": ["r²SCAN and HSE06 on the channel in our DFT code, 2 runs (3 to 12 atoms): 24 to 45 s each on 16 vCPUs (AMD EPYC, Intel Xeon).", "melt, quench and vibrations of the glass with PET-MAD, 6 runs (112 atoms): 1,870 to 2,284 s each on 4 vCPUs (AMD EPYC).", "r²SCAN relaxation of the glass in our DFT code, 6 runs (112 atoms): 133 to 741 s each on 16 vCPUs (AMD EPYC).", "levels of the glass in our DFT code, once with HSE06 and twice with dielectric-dependent PBE0, 6 runs (112 atoms): 326 to 710 s each on 16 vCPUs (AMD EPYC, Intel Xeon).", "melt and quench of the film with PET-MAD, 16 runs (144 atoms): 1,936 to 2,620 s each on 4 vCPUs (AMD EPYC).", "relaxation of the sheet on the film with PET-MAD and D3, 16 runs (180 atoms): 167 to 619 s each on 4 vCPUs (AMD EPYC, Intel Xeon).", "r²SCAN+rVV10 relaxation of the stack in our DFT code, 16 runs (180 atoms): 101 to 288 s each on 16 vCPUs (AMD EPYC, Intel Xeon)."]}